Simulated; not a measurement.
{"material": "Cr(110) on ScN(001) (rock salt structure)", "family": "metal films on covalent crystals", "design": {"metal": "Cr(110)", "substrate": "ScN(001)"}, "interface": "Cr(110) on ScN(001) (rock salt structure)", "metal_structure": "bcc", "model": "A clean film on a clean face, at 0 K. It is strained to a common cell with at least six of its atoms to a layer, and never to a smaller one or a multiple of that, even where the two lattices match, so it usually meets the face at many different sites. The work of adhesion is the work to part them, or twice the metal's surface energy if that is less. The contact angle follows from it by the Young–Dupré equation.", "method": "r²SCAN+rVV10 with PAW at 450 eV, in our DFT code. The learned potential PET-MAD searched for the face's reconstruction and the film's placing, and DFT relaxed the lowest that it found, with the ceramic's lower half held and the film's outer layers rigid. There is no dipole correction. Each material's crystal and surface energy, and an insulator's band edges, were calculated once beforehand, and aren't among this design's timed runs.", "check_against_measurements": {"summary": "This method failed its check. The work of adhesion was compared with published wetting, mostly read at second hand. Nearly all is of liquid drops, whose works were divided by 0.78, the median ratio of the liquids' measured tensions to the calculated surface energies. On 27 pairs, changes were 0.65 J/m² off, where 0.45 was allowed and predicting none gives 0.61, and the values were 0.7 J/m² too high on average, perhaps because the measured faces were oxidised. Changes of metal on one crystal were 0.44 off, against 0.70, and changes of crystal 0.92, against 0.36. The angle was not scored, and the height and the barrier are unchecked. Only six of the listed crystals were compared, and no film of Sb, Bi or a compound.", "properties": {}}, "warnings": ["A barrier below about 1 eV may be no barrier at all, since r²SCAN's Fermi level stops near its own conduction edge, which lies up to 0.8 eV below HSE06's.", "This method makes chromium far too magnetic, with 2.4 to 2.8 μB inside test films and a lattice constant of 2.945 Å in our DFT code, and 2.7 μB and 2.950 Å for the crystal in VASP, against a measured 0.62 μB and 2.884 Å (as quoted by Harris-Lee et al. 2021, arXiv:2103.02532). Held nonmagnetic, in cells of other strains, its surface energy was a quarter higher, and its work to part about 0.1 J/m² higher on three oxides and 1.0 higher on one nitride. So its values needn't be real chromium's.", "The pair was screened for reactions by a potential with no spin, which can miss this metal's."], "caution": "Some of these results are doubtful; see the notes after them.", "work_of_adhesion_J_per_m2": 1.8, "work_to_part_J_per_m2": 1.8, "work_to_part_before_sides_relax_J_per_m2": 2.89, "work_to_part_by_PET_MAD_J_per_m2": 2.13, "given_back_as_sides_relax_J_per_m2": {"film": 0.2, "ceramic": 0.89}, "contact_angle_degrees": 115, "metal_surface_energy_J_per_m2": 3.13, "ceramic_surface_energy_mean_of_both_faces_J_per_m2": 1.58, "first_layer_above_highest_ceramic_atom_angstrom": 1.6, "first_layer_to_nearest_ceramic_atom": {"Cr–Sc": {"least_angstrom": 2.65, "mean_angstrom": 2.75, "film_atoms": 10, "film_atoms_near_the_least": 10, "near_means_within_angstrom": 0.35}, "Cr–N": {"least_angstrom": 2.14, "mean_angstrom": 2.3, "film_atoms": 10, "film_atoms_near_the_least": 10, "near_means_within_angstrom": 0.35}}, "in_the_top_angstrom_of_a_cell_of_the_bare_face": "1 N and 1 Sc", "area_angstrom2": 60.5, "film_principal_strains": [0.0225, -0.036], "angle_as_laid_between_film_shortest_in_plane_bond_and_face_shortest_repeat_degrees": 7.1, "k_mesh": [4, 3, 1], "electron_barrier_with_HSE06_edges_eV": -0.58, "ceramic_HSE06_gap_on_its_mesh_eV": 0.91, "barrier_range_over_the_middle_atoms_eV": 0.65, "barrier_definition": "The bulk's HSE06 conduction edge, lined up on the electrostatic potential at the slab's middle atoms, less the slab's r²SCAN+rVV10 Fermi level. The range is the span of those atoms' line-ups. That span is between single sites of a thin, relaxed slab, and isn't the mean's error. In 173 test designs the innermost atoms alone moved the mean by at most about 0.25 eV.", "bulk_HSE06_and_r2SCAN_edges_seconds_on_16_CPUs": 4, "crystals": ["ScN is indexed in Fm-3m, with a = 4.489 Å, as DFT relaxed it. It started from the Crystallography Open Database's entry 1539297, which PET-MAD relaxed first."], "structure_relaxed_by_PET_MAD": {"cell_angstrom": [[3.174, 6.349, 0.0], [-6.349, 6.349, 0.0], [0.0, 0.0, 25.849]], "elements": ["Sc", "Sc", "Sc", "Sc", "Sc", "Sc", "N", "N", "N", "N", "N", "N", "Sc", "Sc", "Sc", "Sc", "Sc", "Sc", "N", "N", "N", "N", "N", "N", "Sc", "Sc", "Sc", "Sc", "Sc", "Sc", "N", "N", "N", "N", "N", "N", "Sc", "Sc", "Sc", "Sc", "Sc", "Sc", "N", "N", "N", "N", "N", "N", "Cr", "Cr", "Cr", "Cr", "Cr", "Cr", "Cr", "Cr", "Cr", "Cr", "Cr", "Cr", "Cr", "Cr", "Cr", "Cr", "Cr", "Cr", "Cr", "Cr", "Cr", "Cr", "Cr", "Cr", "Cr", "Cr", "Cr", "Cr", "Cr", "Cr", "Cr", "Cr", "Cr", "Cr", "Cr", "Cr", "Cr", "Cr", "Cr", "Cr"], "positions_angstrom": [[-1.587, 4.761, 5.506], [-1.587, 7.936, 5.506], [-4.761, 4.761, 5.506], [-4.761, 7.936, 5.506], [1.587, 4.761, 5.506], [-1.587, 1.587, 5.506], [-3.174, 3.175, 5.5], [-3.174, 6.349, 5.5], [-3.174, 9.523, 5.5], [-0.0, 0.0, 5.5], [-0.0, 3.175, 5.5], [-0.0, 6.349, 5.5], [-3.174, 3.174, 7.69], [-3.174, 6.349, 7.69], [-3.174, 9.523, 7.69], [0.0, 0.0, 7.69], [-0.0, 3.174, 7.69], [-0.0, 6.349, 7.69], [-1.587, 4.762, 7.69], [-1.587, 7.936, 7.69], [-4.762, 4.762, 7.69], [-4.762, 7.936, 7.69], [1.587, 4.762, 7.69], [-1.587, 1.587, 7.69], [-1.574, 4.776, 9.935], [-1.586, 7.939, 9.836], [-4.758, 4.766, 9.844], [-4.762, 7.932, 9.85], [1.589, 4.759, 9.835], [-1.596, 1.574, 9.933], [-3.223, 3.176, 9.951], [-3.194, 6.372, 10.002], [-3.173, 9.524, 9.988], [0.019, -0.024, 10.0], [0.05, 3.173, 9.951], [0.0, 6.35, 9.961], [-3.08, 3.206, 12.113], [-3.097, 6.316, 12.206], [-3.169, 9.523, 12.17], [-6.425, 6.384, 12.205], [-0.083, 3.141, 12.115], [0.003, 6.351, 12.179], [-1.549, 4.742, 12.144], [-1.674, 7.954, 12.77], [-4.718, 4.656, 12.806], [-4.79, 8.032, 12.789], [1.686, 4.735, 12.775], [-1.615, 1.604, 12.142], [1.53, 8.12, 14.239], [-0.581, 11.773, 14.492], [-2.097, 15.953, 14.351], [1.986, 13.278, 14.486], [-3.023, 10.977, 14.335], [1.203, 5.76, 14.487], [-1.056, 9.432, 14.351], [-2.565, 13.607, 14.485], [1.659, 10.926, 14.235], [-0.13, 14.414, 14.333], [-3.956, 12.708, 16.353], [0.5, 10.087, 16.292], [-1.416, 13.964, 16.365], [3.029, 11.401, 16.293], [-2.071, 8.895, 16.339], [0.168, 7.632, 16.295], [-1.739, 11.414, 16.369], [2.697, 8.945, 16.289], [0.802, 12.674, 16.353], [-1.082, 16.484, 16.336], [1.438, 8.244, 18.266], [-0.467, 12.054, 18.266], [-2.371, 15.863, 18.266], [2.073, 13.323, 18.266], [-3.006, 10.784, 18.266], [1.12, 5.705, 18.266], [-0.784, 9.514, 18.266], [-2.689, 13.323, 18.266], [1.755, 10.784, 18.266], [-0.149, 14.593, 18.266], [-3.958, 12.688, 20.349], [0.486, 10.149, 20.349], [-1.419, 13.958, 20.349], [3.025, 11.419, 20.349], [-2.054, 8.879, 20.349], [0.168, 7.61, 20.349], [-1.736, 11.419, 20.349], [2.708, 8.879, 20.349], [0.803, 12.688, 20.349], [-1.102, 16.498, 20.349]]}, "structure_relaxed_by_DFT": {"cell_angstrom": [[3.174, 6.349, 0.0], [-6.349, 6.349, 0.0], [0.0, 0.0, 25.849]], "elements": ["Sc", "Sc", "Sc", "Sc", "Sc", "Sc", "N", "N", "N", "N", "N", "N", "Sc", "Sc", "Sc", "Sc", "Sc", "Sc", "N", "N", "N", "N", "N", "N", "Sc", "Sc", "Sc", "Sc", "Sc", "Sc", "N", "N", "N", "N", "N", "N", "Sc", "Sc", "Sc", "Sc", "Sc", "Sc", "N", "N", "N", "N", "N", "N", "Cr", "Cr", "Cr", "Cr", "Cr", "Cr", "Cr", "Cr", "Cr", "Cr", "Cr", "Cr", "Cr", "Cr", "Cr", "Cr", "Cr", "Cr", "Cr", "Cr", "Cr", "Cr", "Cr", "Cr", "Cr", "Cr", "Cr", "Cr", "Cr", "Cr", "Cr", "Cr", "Cr", "Cr", "Cr", "Cr", "Cr", "Cr", "Cr", "Cr"], "positions_angstrom": [[-1.587, 4.761, 5.506], [-1.587, 7.936, 5.506], [-4.761, 4.761, 5.506], [-4.761, 7.936, 5.506], [1.587, 4.761, 5.506], [-1.587, 1.587, 5.506], [-3.174, 3.175, 5.5], [-3.174, 6.349, 5.5], [-3.174, 9.523, 5.5], [-0.0, 0.0, 5.5], [-0.0, 3.175, 5.5], [-0.0, 6.349, 5.5], [-3.174, 3.174, 7.69], [-3.174, 6.349, 7.69], [-3.174, 9.523, 7.69], [0.0, 0.0, 7.69], [0.0, 3.174, 7.69], [0.0, 6.349, 7.69], [-1.587, 4.762, 7.69], [-1.587, 7.936, 7.69], [-4.762, 4.762, 7.69], [-4.762, 7.936, 7.69], [1.587, 4.762, 7.69], [-1.587, 1.587, 7.69], [-1.598, 4.764, 9.927], [-1.592, 7.944, 9.941], [-4.762, 4.768, 9.833], [-4.76, 7.93, 9.858], [1.594, 4.758, 9.942], [-1.577, 1.586, 9.924], [-3.201, 3.191, 9.95], [-3.223, 6.344, 9.998], [-3.172, 9.528, 10.01], [0.049, 0.002, 10.0], [0.025, 3.16, 9.951], [-0.0, 6.35, 9.914], [-3.138, 3.138, 12.119], [-3.089, 6.362, 12.2], [-3.175, 9.52, 12.217], [-6.439, 6.362, 12.203], [-0.029, 3.209, 12.118], [-0.001, 6.346, 12.055], [-1.592, 4.735, 12.143], [-1.586, 7.863, 12.174], [-4.746, 4.616, 12.928], [-4.754, 8.041, 12.778], [1.591, 4.835, 12.178], [-1.586, 1.616, 12.142], [1.454, 8.188, 14.278], [-0.552, 11.975, 14.664], [-2.328, 15.868, 14.631], [1.969, 13.459, 14.42], [-2.949, 10.868, 14.633], [1.195, 5.61, 14.424], [-0.862, 9.553, 14.614], [-2.644, 13.441, 14.672], [1.708, 10.88, 14.272], [-0.244, 14.545, 14.633], [-3.992, 12.72, 16.621], [0.49, 10.14, 16.594], [-1.424, 13.97, 16.695], [3.002, 11.449, 16.558], [-2.07, 8.89, 16.654], [0.159, 7.618, 16.557], [-1.761, 11.437, 16.694], [2.67, 8.924, 16.599], [0.807, 12.691, 16.62], [-1.118, 16.521, 16.659], [1.423, 8.262, 18.71], [-0.482, 12.071, 18.71], [-2.386, 15.88, 18.71], [2.058, 13.341, 18.71], [-3.021, 10.801, 18.71], [1.105, 5.722, 18.71], [-0.799, 9.531, 18.71], [-2.704, 13.341, 18.71], [1.74, 10.801, 18.71], [-0.164, 14.61, 18.71], [-3.974, 12.706, 20.793], [0.47, 10.166, 20.793], [-1.434, 13.976, 20.793], [3.01, 11.436, 20.793], [-2.069, 8.896, 20.793], [0.153, 7.627, 20.793], [-1.752, 11.436, 20.793], [2.692, 8.896, 20.793], [0.788, 12.706, 20.793], [-1.117, 16.515, 20.793]]}, "notes_on_the_results": {"known_limit": "The size of a negative barrier is unsure. Such a value says only that this method finds no barrier, with r²SCAN+rVV10's Fermi level above even HSE06's bulk conduction edge. Electrons can then enter the ceramic and bend its bands over 1 to 3 nm, so the value depends on the depth at which it's read, which here is the middle of a thin slab. On TiO₂ and titanates, and less so on NaTaO₃ and WO₃, a negative value may come more from the line-up than from bending, as it depends on which atoms place the edge. Which atoms place the edge correctly wasn't established.", "warnings": ["The ceramic's top, from which the height is taken, is at its highest N, and 0.79 Å above the bare face's. Of the atoms in its outer 1 Å, 2 of 6 N have risen by 0.64 to 0.79 Å. The rest have kept their heights within 0.1 Å.", "With so narrow a gap in HSE06, the slab probably has next to none in r²SCAN, so the barrier means little."]}, "run_times": ["search of a film's placings with PET-MAD (88 atoms): 55 s on 16 vCPUs (Intel Xeon).", "r²SCAN+rVV10 relaxation of a slab in our DFT code, 7 runs (40 to 88 atoms): 29 to 3,010 s each on 16 vCPUs (AMD EPYC, Intel Xeon).", "r²SCAN+rVV10 levels of a slab in our DFT code (88 atoms): 146 s on 16 vCPUs (AMD EPYC)."]}